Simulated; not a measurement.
{"formula": "Nb3Mo", "space_group": "P4/mmm", "property": "electric field gradients and quadrupole couplings", "method": {"name": "r²SCAN", "program": "dft", "known_error": "In our tests on 74 crystals, 83 quadrupole couplings of various elements lay typically 10% from the measured ones, and within 25% four times in five, though small ones can be far off."}, "notes": ["The gradients are for atoms at rest. Vzz is the tensor's principal value of largest size. A coupling is the size of eQVzz/h, for the isotope's tabulated quadrupole moment Q (Stone, IAEA, INDC(NDS)-0833, 2021). A site's number counts its element's sites in the structure's order."], "caution": "Some of these results are doubtful; see the notes after them.", "structure": {"cell": {"a": 4.609, "c": 3.255}, "sites": [["Nb", "1a", 0, 0, 0], ["Nb", "2e", 0, 0.5, 0.5], ["Mo", "1c", 0.5, 0.5, 0]], "relaxed_in": "r²SCAN", "starting_structure": "a calculated one from the Alexandria database"}, "values": {"sites": {"Nb1": {"Vzz_1e21_V_per_m2": 0.01}, "Nb2": {"Vzz_1e21_V_per_m2": 3.03, "asymmetry": 0.95, "Vzz_axis": "at right angles to c", "isotope": "93Nb", "quadrupole_coupling_size_MHz": 23.5, "highest_NQR_line_MHz": 3.61}, "Mo": {"Vzz_1e21_V_per_m2": 0.33, "asymmetry": 0.0, "isotope": "95Mo", "quadrupole_coupling_size_MHz": 0.177, "highest_NQR_line_MHz": 0.053}}}, "ground_state": {"method": "r²SCAN", "program": "dft", "energy_above_hull_meV_per_atom": 25, "magnetic_order": "none"}, "notes_on_the_results": {"notes": ["At Nb1, a coarser mesh of k-points changes the gradient by 240%.", "By Löwdin's projections, Nb1's d orbitals hold 4.37 electrons, and dxy + dx²−y² − (dxz + dyz)/2 − dz² is 0.00, with z along the axis of Vzz; Nb2's d orbitals hold 4.31 electrons, and dxy + dx²−y² − (dxz + dyz)/2 − dz² is −0.06, with z along the axis of Vzz. These counts move charge from anions to cations, so they compare only between sites with like neighbours, and to about 0.03 electron. A positive imbalance makes Vzz more positive, but uneven p orbitals, which aren't counted, often outweigh it.", "At Mo, a coarser mesh of k-points may change the gradient by up to a quarter, or by 0.04 × 10²¹ V/m² where it is small.", "At Nb1 the asymmetry comes out as 0.00, with Vzz along c, and 93Nb's coupling and highest NQR line as 0.107 and 0.018 MHz. Only Vzz is given as a value, and it shows only that the gradient is near zero, since in a metal so small a one may be mostly the k-mesh's noise.", "Where the asymmetry is near 1, Vzz's sign and axis say little."]}, "run_times": {"this_property": ["r²SCAN single point with electric field gradients (4 atoms, 13,872 k-points): 8 s on 16 vCPUs (AMD EPYC).", "r²SCAN single point with electric field gradients (4 atoms, 5,508 k-points): 16 s on 4 vCPUs (AMD EPYC).", "r²SCAN single point (4 atoms, 2,800 k-points): 14 s on 4 vCPUs (AMD EPYC).", "Together these used 4.1 vCPU-minutes."]}}